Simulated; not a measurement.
{"formula": "YZnSi", "space_group": "I4_1md", "property": "relaxed structure and formation energy", "method": {"name": "r²SCAN", "program": "dft", "known_error": "On alloys and other crystals with few anions or none in our tests, it missed measured formation enthalpies by 0.05 eV per atom and volumes by 1.5% on average. Its competing phases and elements may have used any of our builds. Put on one zero, their energies agreed within 0.13 meV per atom in nine of ten, but about one magnetic run in fifty ended in another state."}, "notes": ["A learned potential took the relaxation's first steps, and DFT finished it. No distortion of lower symmetry was looked for, except any that an order of spins or orbitals brings, so the crystal may be unstable against one.", "The hull is built from a list of measured and predicted phases of these elements, in the same method. Most of those were relaxed by a learned potential and then loosely by DFT, which in a few left the potential's cell as it was.", "In our tests the cohesive energies of 22 transition metals missed by 0.4 eV per atom on average, and a compound carries its elements' errors in proportion.", "The states at the Fermi level are averaged over about 0.1 eV.", "The formation energy is relative to hcp Y (ferromagnetic in r²SCAN, unlike the real metal; the moments lower that metal by about 40 meV per Y atom), hcp Zn and diamond Si."], "caution": "Some of these results are doubtful; see the notes after them.", "values": {"formation_energy_eV_per_atom": -0.713, "energy_above_hull_meV_per_atom": 14, "cohesive_energy_eV_per_atom": 4.13, "band_gap_eV": 0.0, "states_at_fermi_level_per_eV_per_atom": 0.38, "unenhanced_sommerfeld_coefficient_mJ_per_K2_per_mol_of_atoms": 0.9, "density_g_per_cm3": 5.15, "volume_Å3_per_atom": 19.61, "magnetic_order": "none", "dimensions_of_bonding": 3, "is_polar": true, "nearest_neighbours_Å": {"Zn–Si": 2.35, "Y–Zn": 3.11}, "neighbours": {"Y": "6 Zn (4 at 3.11 and 2 at 3.13 Å) and 6 Si (4 at 3.11 and 2 at 3.13 Å)", "Zn": "3 Si (1 at 2.35 and 2 at 2.36 Å) and 6 Y (4 at 3.11 and 2 at 3.13 Å)", "Si": "3 Zn (1 at 2.35 and 2 at 2.36 Å) and 6 Y (4 at 3.11 and 2 at 3.13 Å)"}, "lowest_mixture_of_other_formulas": [{"formula": "Y3Zn2Si4", "space_group": "C2/m", "share_of_atoms": 0.429, "formation_energy_eV_per_atom": -0.728, "structure_is_from": "Alexandria"}, {"formula": "Y2Zn5Si", "space_group": "Cmcm", "share_of_atoms": 0.381, "formation_energy_eV_per_atom": -0.513, "structure_is_from": "Alexandria"}, {"formula": "YSi", "space_group": "Cmcm", "share_of_atoms": 0.191, "formation_energy_eV_per_atom": -0.9, "structure_is_from": "the Materials Project"}], "energy_above_that_mixture_meV_per_atom": -34}, "structure": {"cell": {"a": 4.07, "c": 14.209}, "sites": [["Y", "4a", 0, 0, 0], ["Zn", "4a", 0, 0, 0.4173], ["Si", "4a", 0, 0, 0.583]], "relaxed_in": "r²SCAN", "before_relaxation": {"source": "a calculated one from the Alexandria database", "space_group": "I4_1md", "cell": {"a": 4.081, "c": 14.309}, "sites": [["Y", "4a", 0, 0, 0], ["Zn", "4a", 0, 0, 0.4172], ["Si", "4a", 0, 0, 0.5828]]}}, "notes_on_the_results": {"notes": ["The crystal lies 14 meV per atom above another structure of this formula, one built by analogy with a form of YZnGe, in space group P6_3/mmc. That structure has a formation energy of −0.727 eV per atom and 19.5 Å³ per atom, and is listed with 12 atoms in its primitive cell. On its own mesh of k-points, that structure's gap is zero in r²SCAN.", "No lower state came from starting with parallel or opposed spins."]}, "run_times": {"relaxation_and_ground_state": ["The learned potential PET-MAD, first guess at the structure, which DFT may not use (6 atoms): 15 s on 4 vCPUs (Intel Xeon).", "r²SCAN single point, 7 runs (6 atoms): from 9 s (288 k-points, light settings) to 25 s (288 k-points, spin-polarised, light settings) on 4 vCPUs (Intel Xeon), summing to 2.0 min.", "r²SCAN single point, 2 runs (spin-polarised, light settings): 9 s (12 atoms, 144 k-points) and 31 s (24 atoms, 72 k-points) on 16 vCPUs.", "r²SCAN relaxation (6 atoms, 400 k-points, 5 steps): 19 s on 4 vCPUs (Intel Xeon).", "r²SCAN single point with band energies (6 atoms, 400 k-points, bands at 172 k-points): 26 s on 4 vCPUs (Intel Xeon).", "Together these used 23 vCPU-minutes."]}}